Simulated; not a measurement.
{"material": "amorphous Al₇₀Hf₃₀ oxynitride with 32% N", "nominal_atomic_percent": {"Al": 28.9, "Hf": 12.38, "N": 18.79, "O": 39.93}, "how_its_cells_were_made": "The learned potential PET-MAD-S 1.6 cooled 6 melts of about 99 atoms (starting temperature 3700 to 4400 K) at 82 to 97 K/ps, with its pressure corrected to DFT's, to 45% of their starting temperature, and then to 300 K in a few ps. VASP, in r²SCAN+rVV10 without spin, then relaxed each glass's atoms and volume at 0 K. Springs kept the hot anions from pairing. So fast a quench leaves more disorder than a real glass has, and the composition may really crystallise or unmix.", "cells": 6, "density": {"method": "The volume that VASP's r²SCAN+rVV10 gave after the learned potential's quench.", "known_error": "It was 4% from the measured density (root mean square) in 45 oxide glasses and dense films.", "g_per_cm3": 5.67}, "thermal_conductivity": {"method": "Calculated by the harmonic theory of Allen and Feldman, in r²SCAN+rVV10 without spin, by our plane-wave PAW DFT code. That relaxed each cell's atoms again at its volume, to 0.003 eV/Å, and found its force constants by perturbation theory, at 500 eV and Γ. They were interpolated to 4×4×4 wavevectors, with the long-ranged forces of the Born charges. A mode's diffusivity sums its couplings to the others by the heat flux, and we gave that sum's delta function a Gaussian's standard deviation of 1.4 to 1.5 meV, which is four spacings of the lower half of the modes. The modes have Bose–Einstein statistics, and the structure is frozen at every temperature. Anharmonicity, the long free paths of sound waves, any electrons' heat and a film's interfaces are left out.", "known_error": "It usually reads low, and it failed its check on films. For about 55 bulk oxide glasses at room temperature, it gave a median 0.8 of the measured value, and 0.65 to 1.1 for eight in ten. About a quarter of those were measured as diffusivities, which we multiplied by our own heat capacities. For 19 oxide and nitride films the median was 0.8 too, but that range was 0.5 to 1.6, and it predicted the changes between one laboratory's films no better than assuming none. In–Zn and In–Ga–Zn oxides read 0.45 to 0.75, and no oxide of Hf or Zr could be checked. Other temperatures are nearly unchecked, and the cold values can be much lower still, as Si₃N₄'s was at 100 K.", "numerical_tests": "In tests on three to fourteen oxide cells each, other k-points, a higher cutoff or HSE06 moved the value at 300 K by under 2%. Twice the atoms moved Al₂O₃'s by 2%, and SiO₂'s by −1 ± 8%. VASP's force constants, with our own sum, agreed within 3% in two cells.", "at_300_k_w_per_m_k": 0.974, "its_standard_error_over_the_cells": 0.02, "by_cell_at_300_k_w_per_m_k": {"1": 1.0, "2": 1.02, "3": 0.973, "4": 0.937, "5": 0.988, "6": 0.924}, "thermal_diffusivity_at_300_k_mm2_per_s": 0.397, "by_temperature_w_per_m_k": {"100 K": 0.377, "150 K": 0.584, "200 K": 0.752, "250 K": 0.879, "300 K": 0.974, "400 K": 1.1, "500 K": 1.17, "600 K": 1.21}}, "minimum_thermal_conductivity": {"method": "Cahill and Pohl's formula, for comparison, with the speeds of sound from Voigt's averages of VASP's r²SCAN+rVV10 elastic constants. For those a learned potential proposed how the ions follow a strain.", "known_error": "For about 75 oxides and nitrides, the value at 300 K was a median 1.0 times the measured one, and 0.7 to 1.6 for eight in ten. Such cells' Young's moduli average about a fifth under the measured ones, so the speeds are probably a tenth low.", "longitudinal_and_transverse_speeds_km_per_s": [6.42, 3.45], "at_300_k_w_per_m_k": 1.2, "at_high_temperature_w_per_m_k": 1.5}, "thermodynamics": {"method": "Our harmonic sums over the same r²SCAN+rVV10 modes of our DFT code, at constant volume.", "known_error": "They weren't checked against measurements. They leave out anharmonicity, expansion, the glass transition and the configurational entropy.", "heat_capacity_j_per_g_k": {"100 K": 0.143, "150 K": 0.234, "200 K": 0.315, "250 K": 0.381, "300 K": 0.432, "400 K": 0.502, "500 K": 0.544, "600 K": 0.57}, "vibrational_entropy_at_300_k_j_per_k_and_mole_of_atoms": 15.3, "zero_point_energy_mev_per_atom": 84.0}, "vibrations": {"method": "Our sums over the same harmonic r²SCAN+rVV10 modes and Allen–Feldman diffusivities of our DFT code, with the cells pooled. A participation ratio is 1 where all atoms share a mode's energy equally.", "known_error": "They weren't checked against measurements. In four cells of various glasses, VASP's wavenumbers agreed within about 5 cm⁻¹ (root mean square). So small a cell describes the lowest band poorly, and overstates a localised mode's participation ratio.", "columns": ["per cent of the modes", "their mean diffusivity in mm²/s", "per cent of the conductivity at 300 K", "their mean participation ratio at Γ", "per cent of the infrared intensity at Γ, by the Born charges of every cell"], "by_wavenumber_per_cm": {"0 to 100": [5.4, 0.65, 12.9, 0.13, 0.6], "100 to 200": [12.6, 0.391, 17.7, 0.26, 3.5], "200 to 300": [13.6, 0.442, 19.8, 0.42, 6.2], "300 to 400": [13.6, 0.444, 17.8, 0.43, 10.2], "400 to 500": [12.8, 0.384, 12.6, 0.41, 14.5], "500 to 600": [12.3, 0.305, 8.1, 0.36, 21.4], "600 to 700": [10.9, 0.278, 5.4, 0.31, 21.0], "700 to 800": [9.8, 0.256, 3.5, 0.26, 13.6], "800 to 900": [6.8, 0.238, 1.8, 0.17, 6.3], "900 to 1000": [2.2, 0.161, 0.3, 0.07, 2.5], "1000 to 1100": [0.1, 0.004, 0.0, 0.02, 0.0]}}, "dielectric_response": {"method": "Perturbation theory in r²SCAN+rVV10 by our DFT code, on a shifted 2×2×2 mesh, with the ions' part from the harmonic modes at Γ. One soft mode can dominate that part in a cell, so these are medians over every cell.", "known_error": "These weren't themselves checked against measurements. In 356 oxide cells both constants were a median 2% above those of a method in VASP, whose static constant erred by about 25% against measured oxides. That one was 1.6 to 1.8 times too high for five of nine films with much La or Zr, and only 0.4 to 0.6 of the four highest measured constants, those of Nb₂O₅, SrTa₂O₆, LaLuO₃ and a bismuth borate.", "electronic_dielectric_constant": 4.02, "static_dielectric_constant": 14.2, "mean_born_charges_e": {"Al": 2.81, "Hf": 4.54, "N": -2.63, "O": -2.21}}, "run_times": ["r²SCAN+rVV10 relaxation, perturbation theory with a field and Allen–Feldman sums in our DFT code, 6 runs (97 to 102 atoms): 432 to 525 s each on 16 vCPUs (AMD EPYC)."]}